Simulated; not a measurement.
{"formula": "MgRhPdAl", "space_group": "F-43m", "property": "optical response and colour of a metal", "method": {"name": "r²SCAN", "program": "dft", "known_error": "In our tests on 21 metals, its reflectance near 633 nm missed the measured one by 4 percentage points in the median, but by 19 to 28 in copper, TiN and AuAl₂, and in an earlier test by 38 in VN."}, "notes": ["The spectrum is that of independent particles, without local fields or spin–orbit coupling. The free electrons' damping isn't calculated, but taken as 0.1 eV. The transitions between bands are smeared by 0.1 eV, and their lifetimes, which would smooth peaks and dips, are left out.", "A reflectance is a flat surface's at normal incidence, and the colour is that of its mirror reflection in daylight. They and ε are means over polarisations. The film is free-standing and has that mean ε, and the sunlight is AM1.5G. The sphere is far smaller than the wavelength, and a value for a range is a mean over photon energy.", "The lowest plasmon is taken as the first energy at which ε₁ rises through zero with an ε₂ under 2, or under 5 if that zero is sharp. The strongest peak of energy loss can lie far higher. Over 8 eV ε₁ often grazes zero, so the plasmon can be many eV wide, and another zero could have counted. Its energy hasn't been tested against measurement."], "structure": {"cell": {"a": 6.103}, "sites": [["Mg", "4a", 0, 0, 0], ["Rh", "4c", 0.25, 0.25, 0.25], ["Pd", "4d", 0.75, 0.75, 0.75], ["Al", "4b", 0.5, 0.5, 0.5]], "relaxed_in": "r²SCAN", "starting_structure": "a calculated one from the Alexandria database"}, "values": {"unscreened_plasma_energy_of_free_electrons_eV": 5.74, "lowest_plasmon_eV": 17.24, "interband_onset_eV": null, "reflectance_percent": {"450 nm": 45, "550 nm": 49, "633 nm": 57, "650 nm": 57}, "permittivity_at_633_nm": {"ε1": -5.3, "ε2": 13}, "interband_ε2": {"0.5 eV": 56, "0.75 eV": 27, "1 eV": 19, "1.25 eV": 16, "1.5 eV": 15, "2 eV": 13, "3 eV": 9.2, "5 eV": 6.9}, "plasmonic_quality_−ε1/ε2_at_633_nm": 0.4, "colour_CIELAB": {"L*": 76, "a*": 4, "b*": 6, "C*": 7}, "sunlight_absorbed_by_an_opaque_piece_percent": 39, "daylight_through_a_10_nm_film_percent": 37, "absorption_of_a_small_sphere_in_water_um2_per_um3": {"400 to 700 nm": 24, "700 to 1350 nm": 6.9}, "mean_interband_ε2_from_800_to_2500_nm": 23}, "ground_state": {"method": "r²SCAN", "program": "dft", "energy_above_hull_meV_per_atom": 78, "magnetic_order": "none"}, "notes_on_the_results": {"notes": ["The mean ε₁ first rises through zero at 3.61 eV, but with an ε₂ of 7.5 that is too damped to count as a plasmon. The lowest zero that is sharp, or has little loss, is the plasmon at 17.24 eV.", "Up to 8 eV, the mean ε₂ of the transitions between bands has a local peak of 6.9 at 5.1 eV. It is already over 1 at 0.3 eV, the lowest energy that is looked at, so no onset is given. A clear window, in which it stays under 1 just above the plasmon, is looked for only where the plasmon lies under 5 eV.", "Between 0.5 and 5 eV, a small sphere of it in water absorbs with its most prominent peak at 4.32 eV, where its cross-section for each volume is 64 μm² per μm³ and ε is −0.65 + 5.8i. The sphere's plasmon needs ε₁ near −3.5 and a small ε₂."]}, "run_times": {"this_property": ["r²SCAN single point with independent-particle optics (4 atoms, 1,024 k-points, 55 bands, k·p interpolation between the k-points): 22 s on 4 vCPUs (AMD EPYC)."]}}